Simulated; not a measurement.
{"formula": "Nb2CrMn", "space_group": "P4/mmm", "property": "plasma frequency and Fermi velocity", "method": {"name": "r²SCAN", "program": "The DFT code and BoltzTraP2 26.3.1", "known_error": "In our tests on 28 metals, its plasma frequencies missed the measured ones by 13% in the median and were mostly too high, most of all in the magnets Fe and FeSn, at 1.7 and 2.6 times the measured."}, "notes": ["BoltzTraP2 interpolated the bands from 315 irreducible k-points. The sums over the Fermi surface are at 300 K, without spin–orbit coupling. The plasma frequency is Drude's, unscreened. All electrons are taken to have one mean free path λ, which isn't calculated. Correlations that make electrons heavier are left out.", "These are the figures of the magnetic order that is given, and can change much with that order.", "The remaining notes are on the crystal's structure and ground state.", "r²SCAN puts the magnetic metals Cr, Fe and Co too low in energy beside many of their compounds, so one that has been made can seem unstable, most of all where that element is among its competing phases.", "r²SCAN can give a metal moments that are too large, or that the real one lacks, and can choose the wrong order."], "values": {"plasma_frequency_eV": 5.89, "rms_fermi_velocity_1e5_m_per_s": 6.29, "resistivity_times_mean_free_path_1e-16_ohm_m2": 9.43, "lowest_plasma_frequency_eV": 5.86, "highest_plasma_frequency_eV": 5.95, "resistivity_times_mean_free_path_along_best_axis_1e-16_ohm_m2": 9.42, "resistivity_times_mean_free_path_along_worst_axis_1e-16_ohm_m2": 9.43, "spin_polarisation_of_current_percent": -13}, "structure": {"cell": {"a": 4.346, "c": 3.074}, "sites": [["Nb", "2e", 0, 0.5, 0.5], ["Cr", "1a", 0, 0, 0], ["Mn", "1c", 0.5, 0.5, 0]], "relaxed_in": "r²SCAN", "starting_structure": "a calculated one from the Alexandria database"}, "ground_state": {"method": "r²SCAN", "program": "dft", "energy_above_hull_meV_per_atom": 103, "magnetic_order": "ferromagnetic"}, "notes_on_the_results": {"notes": ["The plasma frequency is 5.86 eV in the ab plane and 5.95 along c, with a root mean square of 5.89.", "The resistivity times λ is 9.43 × 10⁻¹⁶ Ω m² in the ab plane and 9.42 along c, with a harmonic mean of 9.43.", "The mean plasma frequency is 3.87 eV for the majority spin and 4.44 eV for the minority spin, which add in squares. In these sums the two spins have 0.15 and 0.34 states per eV and atom, with root-mean-square velocities of 7.50 and 5.68 × 10⁵ m/s. With one relaxation time, the current's spin polarisation is 13%, in favour of the minority spin."]}, "run_times": {"this_property": ["r²SCAN single point with band energies, 3 runs (4 atoms, 3,584 k-points, spin-polarised): from 12 s (bands at 320 k-points) to 14 s (bands at 315 k-points) on 16 vCPUs (Intel Xeon), summing to 40 s.", "BoltzTraP2, band interpolation and Boltzmann transport, 2 runs (4 atoms, 13 bands): 17 s (135 irreducible k-points) and 18 s (315 irreducible k-points) on 4 vCPUs (Intel Xeon).", "Together these used 13 vCPU-minutes."]}}